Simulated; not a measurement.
{"formula": "CuAg2", "space_group": "I4/mmm", "property": "Bader charges", "method": {"name": "r²SCAN, with Bader's analysis of the density", "program": "our DFT code", "known_error": "In our tests on over 100 crystals, our DFT code's and VASP's mean charges of an element differed by 0.01 e in the median, and by about 0.3 e at most, in perchlorates, where our DFT code's match a calculation with all the electrons."}, "notes": ["Sites are numbered by element in the order of the structure's list, and are given only where an element's atoms differ by 0.05 e or more.", "A Bader charge is not an oxidation state: in a salt it's usually smaller, and in an alloy it also counts how the atoms share the space.", "Our own script averages the atoms' charges, and gives any maximum of the density on a bond between two like atoms of a non-metal or metalloid to those atoms.", "Electrons between the atoms, as in an electride, count as an atom's unless the density has a maximum there."], "structure": {"cell": {"a": 2.887, "c": 33.161}, "sites": [["Cu", "2a", 0, 0, 0], ["Cu", "4e", 0, 0, 0.4586], ["Ag", "4e", 0, 0, 0.0941], ["Ag", "4e", 0, 0, 0.2189], ["Ag", "4e", 0, 0, 0.3434]], "relaxed_in": "r²SCAN", "starting_structure": "a calculated one from the Open Quantum Materials Database"}, "values": {"mean_charges_e": {"Cu": 0.04, "Ag": -0.02}, "charges_of_unlike_sites_e": {"Cu1": -0.01, "Cu2": 0.06, "Ag1": -0.05, "Ag2": 0.0, "Ag3": 0.0}, "mean_basin_volumes_Å3": {"Cu": 11.9, "Ag": 17.1}}, "ground_state": {"method": "r²SCAN", "program": "our DFT code", "energy_above_hull_meV_per_atom": 40, "magnetic_order": "none"}, "run_times": {"this_property": ["Our DFT code, r²SCAN single point with Bader charges (9 atoms, 576 k-points): 26 s on 4 vCPUs (AMD EPYC)."]}}